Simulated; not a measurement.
{"formula": "Ba2InO3Cl", "space_group": "P4/nmm", "property": "band gap", "method": {"name": "HSE06, without phonons or spin–orbit coupling, but for the values that name the coupling", "program": "dft", "known_error": "In our tests on 31 oxides and halides of Zn, Cd, Ga, In, Ge, Sn or Sb, HSE06's gap was nearly always narrower than the measured one, by 0.55 eV on average."}, "structure": {"origin_choice": 2, "cell": {"a": 4.238, "c": 15.067}, "sites": [["Ba", "2c", 0.25, 0.25, 0.0946], ["Ba", "2c", 0.25, 0.25, 0.3511], ["In", "2c", 0.25, 0.25, 0.7868], ["O", "2c", 0.25, 0.25, 0.9255], ["O", "4f", 0.75, 0.25, 0.237], ["Cl", "2c", 0.25, 0.25, 0.5751]], "relaxed_in": "r²SCAN", "starting_structure": "a calculated one from the Materials Project"}, "values": {"band_gap_eV": 3.4, "gap_type": "indirect", "valence_top_at": "A", "conduction_bottom_at": "Γ", "least_direct_gap_eV": 4.1, "least_direct_gap_at": "Γ", "band_gap_with_spin_orbit_eV": 3.4}, "ground_state": {"method": "r²SCAN", "program": "dft", "energy_above_hull_meV_per_atom": 0, "band_gap_eV": 2.65, "magnetic_order": "none"}, "notes_on_the_results": {"notes": ["Spin–orbit coupling doesn't change the gap in r²SCAN on this structure, and so is taken not to change HSE06's."]}, "run_times": {"this_property": ["HSE06 single point with band energies (14 atoms, 36 k-points, bands at 3 k-points): 22 s on 16 vCPUs (AMD EPYC).", "r²SCAN+SOC single point with band energies (14 atoms, 32 k-points, with a search for the band edges over many further k-points): 13 s on 16 vCPUs (AMD EPYC).", "Together these used 9.3 vCPU-minutes.", "Of these, the runs added for a study of the band edges with spin–orbit coupling (methods run: r²SCAN+SOC) used 3.5 vCPU-minutes.", "A calculation may also rest on runs that weren't added for it."]}}